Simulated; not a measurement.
{"material": "amorphous SiO₂/largely crystalline HfO₂ with an oxide layer of 75% Zr and 25% Ti", "family": "dipole layers between amorphous silica and largely crystalline hafnia", "design": {"dopant": "Zr", "codopant": "Ti", "share": 25}, "added_cations_1e14_per_cm2": {"Ti": 1.81, "Zr": 5.44}, "method": "Learned potentials made this structure. NEP89 quenched the two films, and PET-MAD relaxed them, and then, with every mass set to 25 u, melted the middle of the stack at 5000 K, held it at 3200 K for 4.5 ps, cooled it to 1400 K in 9 ps and then to 100 K, and relaxed it. r²SCAN at 500 eV (PAW, Γ point, dipole correction) then relaxed it for up to 12 steps, towards 0.12 eV/Å. Atoms tagged 0 stayed where the potentials put them, and those tagged 2 moved as one body. The undoped stacks' and crystalline oxides' values were calculated beforehand in the DFT code, with the same PAW files. A threshold shift is the vacuum step of a blank, which is the same stack with a layer of HfO₂, less this stack's.", "check_against_measurements": "This method missed its check: for six elements, differences between mean shifts were 0.32 V off, where 0.25 was allowed and predicting no change gives 0.44. That supports a large change's direction, and not its size. The other quantities are unchecked. Measured with Ti alone, in other stacks: about +0.25 V for 1 nm of its oxide (Maeng et al., Applied Physics Letters 96, 082905, 2010). No measured shift was compared for Zr.", "limits": "There is no silicon channel, gate metal or fixed charge, and the layer was put at the interface by hand. The potentials have no explicit long-range electrostatics. PET-MAD's energies favour large dipoles more than r²SCAN's do, so it probably exaggerates differences between layers. The slab's free faces can set its gap. The melt's height is fixed by an assumed volume for each oxide, which the added thickness mostly repeats.", "note": "This is one small glass. Its step scatters from glass to glass by 0.6 to 1.2 V, depending on the layer, so only the mean of many is a prediction. A state's shares are as the DFT code divides it among the atoms, and another division would give other shares.", "zero_of_the_shifts": "The blank only adds HfO₂ to HfO₂, which should shift nothing, yet its vacuum step lies 0.26 ± 0.05 V from that of the stack with no layer, for an unknown cause. So the zero of these shifts is unsure by about that much, and those from the blank were mostly more negative than the measured ones. This layer's mean shift is negative from the blank and positive from the stack with no layer, so the calculation doesn't show which way it moves a threshold.", "threshold_shift_of_all_cells_V": {"mean": -0.047, "standard_error": 0.061, "cells": 127, "mean_from_the_stack_with_no_layer": 0.218}, "r2SCAN": {"vacuum_step_hafnia_less_silica_eV": -2.388, "slab_gap_eV": 2.968, "highest_filled_state_shares": {"O": 0.96, "Si": 0.03, "Hf": 0.0, "Ti": 0.0, "Zr": 0.01}, "lowest_empty_state_shares": {"O": 0.19, "Si": 0.0, "Hf": 0.03, "Ti": 0.77, "Zr": 0.01}, "threshold_shift_V": 0.927, "largest_force_left_eV_per_angstrom": 0.115, "dopants": {"Ti": {"effective_coordination_number": 4.56, "oxygen_bond_angstrom": 1.9, "share_of_its_oxygens_on_Si": 0.1, "share_of_its_oxygens_on_Hf": 0.7}, "Zr": {"effective_coordination_number": 4.88, "oxygen_bond_angstrom": 2.044, "share_of_its_oxygens_on_Si": 0.24, "share_of_its_oxygens_on_Hf": 0.56}}, "Si_O_Si_bridges": 44, "oxygens_on_one_Si": 8, "O_O_bonds": 0}, "structure_from_the_learned_potentials": {"cell_angstrom": [10.5, 10.5, 29.0], "elements": "O Si O O O O O O O O O O O Si Si Si O O Si Si O O O O Si Si O Si Si O Si O Si O O O O Si O Si Si O O O Si O O O O O Si O O O O O O O Si O Si O Si O O Si Si Si Si O O O Hf O O Hf Hf O O O O O O O O O O O O Hf O O O Hf O Hf O O O O O O Hf O Hf O O Hf Hf Hf O O Hf O O O Hf Hf O O O O Hf O Hf Hf O Hf O Hf O Hf O O Hf Hf O O O Hf O O O Hf O Ti Zr O O O Zr O O O O Zr O O O O O O O O Zr Zr Ti Zr", "tags": "011001110001000011001101111100011001001110000010100101100001111000110011111211222221112122211112112122211122112122221122112121221122211222111212111111111111111111111111", "positions_angstrom": [[9.02, 7.674, 6.034], [6.682, 8.862, 13.641], [4.52, 6.392, 12.808], [6.569, 7.898, 8.644], [5.704, 0.952, 7.686], [2.984, 7.349, 10.815], [6.888, 5.297, 12.732], [2.387, 1.733, 9.897], [7.184, 9.766, 6.096], [5.627, 4.313, 5.468], [6.888, 3.154, 7.353], [1.176, 3.411, 11.66], [9.786, 10.264, 5.994], [10.114, 6.482, 6.372], [3.222, 9.884, 6.314], [6.782, 3.162, 5.725], [8.009, 9.147, 14.513], [10.23, 8.317, 12.707], [4.653, 4.762, 6.734], [9.652, 3.538, 6.009], [5.787, 6.175, 10.438], [0.527, 7.687, 10.187], [3.261, 10.345, 7.866], [5.95, 2.948, 9.66], [6.898, 3.875, 13.477], [1.842, 6.832, 9.832], [2.224, 9.756, 10.088], [9.957, 7.451, 11.375], [9.175, 4.836, 8.631], [6.327, 1.685, 5.234], [5.993, 0.391, 6.162], [7.071, 9.935, 10.211], [3.071, 8.918, 11.206], [0.166, 2.249, 5.867], [3.303, 5.57, 6.309], [10.227, 5.867, 11.844], [5.41, 5.811, 7.7], [2.508, 6.942, 6.726], [4.676, 9.111, 11.108], [5.418, 2.623, 11.15], [7.799, 8.728, 9.39], [2.224, 7.022, 8.319], [3.272, 8.268, 6.234], [9.987, 6.098, 7.964], [8.67, 9.215, 6.525], [1.891, 0.118, 5.693], [8.591, 7.82, 10.511], [4.352, 3.371, 7.57], [5.098, 1.056, 11.051], [10.084, 5.055, 5.562], [0.534, 0.724, 6.396], [9.73, 4.192, 9.993], [1.067, 7.062, 6.015], [2.479, 9.147, 12.686], [6.611, 2.852, 12.224], [8.748, 9.251, 8.146], [8.274, 3.358, 5.153], [9.363, 3.619, 7.592], [5.638, 2.512, 8.159], [3.962, 3.341, 11.33], [5.866, 10.175, 11.278], [6.744, 7.745, 12.487], [0.424, 4.666, 10.962], [4.597, 10.316, 5.594], [0.81, 0.624, 8.026], [6.348, 6.304, 8.9], [2.531, 2.51, 11.36], [5.943, 6.4, 12.037], [2.168, 0.381, 8.916], [7.698, 5.417, 8.895], [6.409, 10.23, 12.809], [1.62, 5.26, 10.052], [0.348, 7.319, 17.607], [7.124, 8.766, 20.057], [4.905, 3.932, 18.127], [1.906, 0.707, 23.414], [1.867, 10.104, 19.705], [2.194, 6.112, 17.735], [3.656, 7.105, 23.846], [3.655, 9.912, 23.787], [7.154, 9.914, 23.795], [7.157, 1.856, 23.845], [3.656, 4.663, 23.792], [5.308, 1.233, 18.023], [7.085, 3.533, 20.005], [3.533, 6.084, 20.003], [8.896, 4.71, 21.838], [1.83, 8.62, 18.245], [8.905, 7.431, 22.031], [8.905, 0.709, 23.417], [5.404, 9.958, 21.833], [5.442, 6.642, 18.447], [10.352, 8.49, 15.965], [5.353, 10.273, 19.697], [0.194, 8.88, 20.276], [1.906, 5.957, 23.419], [6.976, 3.533, 16.713], [2.445, 7.93, 15.187], [8.895, 9.958, 21.833], [9.17, 8.509, 18.258], [7.154, 4.665, 23.8], [5.405, 4.709, 21.838], [5.407, 0.708, 23.418], [7.129, 0.661, 16.305], [5.425, 4.98, 19.76], [3.644, 8.781, 20.196], [3.656, 1.853, 23.845], [0.157, 3.294, 22.319], [8.959, 4.306, 16.244], [1.816, 4.997, 19.753], [1.904, 4.705, 21.836], [7.02, 8.614, 16.928], [3.658, 8.543, 22.316], [1.907, 2.179, 22.027], [5.406, 7.43, 22.033], [1.903, 9.954, 21.832], [3.596, 7.518, 18.574], [8.815, 4.764, 19.663], [0.154, 9.913, 23.784], [0.157, 7.105, 23.845], [3.652, 0.823, 19.951], [0.133, 3.553, 20.153], [0.156, 8.542, 22.315], [7.236, 0.722, 19.641], [7.156, 3.299, 22.322], [9.038, 10.018, 19.726], [7.157, 7.107, 23.847], [3.657, 3.294, 22.318], [0.07, 5.699, 16.298], [7.319, 1.902, 17.95], [0.158, 1.854, 23.844], [8.905, 5.96, 23.422], [5.408, 2.181, 22.033], [7.279, 6.033, 20.082], [7.316, 7.367, 18.515], [5.407, 5.958, 23.423], [8.906, 2.182, 22.031], [0.155, 4.664, 23.79], [1.056, 0.32, 14.804], [3.593, 2.346, 18.494], [3.607, 3.525, 20.205], [1.906, 7.428, 22.029], [8.999, 3.29, 18.132], [7.156, 8.548, 22.319], [5.606, 3.605, 14.44], [1.644, 4.607, 16.394], [3.849, 6.698, 14.607], [4.728, 9.212, 17.99], [5.427, 8.542, 14.698], [4.005, 0.439, 15.305], [5.444, 10.0, 16.253], [8.412, 5.8, 17.733], [0.151, 0.84, 19.929], [9.172, 0.692, 17.83], [1.946, 1.047, 18.092], [1.07, 8.942, 14.116], [2.467, 5.124, 14.932], [1.852, 3.639, 18.255], [2.653, 1.708, 12.784], [8.256, 3.906, 14.407], [0.082, 6.038, 19.347], [0.298, 3.194, 16.23], [3.384, 2.988, 16.259], [4.955, 5.758, 15.99], [2.562, 1.569, 14.739], [0.274, 2.196, 18.427], [5.153, 3.997, 16.166], [8.67, 9.586, 16.337]]}, "structure_after_r2SCAN": {"cell_angstrom": [10.5, 10.5, 29.0], "elements": "O Si O O O O O O O O O O O Si Si Si O O Si Si O O O O Si Si O Si Si O Si O Si O O O O Si O Si Si O O O Si O O O O O Si O O O O O O O Si O Si O Si O O Si Si Si Si O O O Hf O O Hf Hf O O O O O O O O O O O O Hf O O O Hf O Hf O O O O O O Hf O Hf O O Hf Hf Hf O O Hf O O O Hf Hf O O O O Hf O Hf Hf O Hf O Hf O Hf O O Hf Hf O O O Hf O O O Hf O Ti Zr O O O Zr O O O O Zr O O O O O O O O Zr Zr Ti Zr", "tags": "011001110001000011001101111100011001001110000010100101100001111000110011111211222221112122211112112122211122112122221122112121221122211222111212111111111111111111111111", "positions_angstrom": [[9.02, 7.674, 6.034], [6.437, 8.641, 13.495], [4.335, 6.149, 12.676], [6.569, 7.898, 8.644], [5.704, 0.952, 7.686], [2.809, 7.297, 10.86], [6.674, 5.01, 12.528], [2.35, 1.763, 9.826], [7.184, 9.766, 6.096], [5.627, 4.313, 5.468], [6.888, 3.154, 7.353], [1.139, 3.406, 11.661], [9.786, 10.264, 5.994], [10.114, 6.482, 6.372], [3.222, 9.884, 6.314], [6.782, 3.162, 5.725], [7.782, 8.869, 14.346], [10.146, 8.285, 12.646], [4.653, 4.762, 6.734], [9.652, 3.538, 6.009], [5.632, 6.078, 10.332], [0.42, 7.65, 10.105], [3.261, 10.345, 7.866], [5.919, 2.91, 9.672], [6.679, 3.63, 13.342], [1.747, 6.795, 9.792], [2.158, 9.77, 10.107], [9.88, 7.421, 11.316], [9.175, 4.836, 8.631], [6.327, 1.685, 5.234], [5.993, 0.391, 6.162], [7.014, 9.928, 10.182], [2.975, 8.87, 11.193], [0.166, 2.249, 5.867], [3.303, 5.57, 6.309], [10.178, 5.851, 11.812], [5.41, 5.811, 7.7], [2.508, 6.942, 6.726], [4.58, 8.968, 10.978], [5.307, 2.462, 11.083], [7.777, 8.74, 9.367], [2.224, 7.022, 8.319], [3.272, 8.268, 6.234], [9.987, 6.098, 7.964], [8.67, 9.215, 6.525], [1.891, 0.118, 5.693], [8.509, 7.821, 10.51], [4.352, 3.371, 7.57], [4.922, 0.922, 10.884], [10.084, 5.055, 5.562], [0.534, 0.724, 6.396], [9.67, 4.154, 10.0], [1.067, 7.062, 6.015], [2.428, 9.08, 12.7], [6.494, 2.512, 12.184], [8.748, 9.251, 8.146], [8.274, 3.358, 5.153], [9.363, 3.619, 7.592], [5.638, 2.512, 8.159], [3.908, 3.254, 11.348], [5.731, 10.069, 11.163], [6.577, 7.505, 12.385], [0.368, 4.636, 10.947], [4.597, 10.316, 5.594], [0.81, 0.624, 8.026], [6.348, 6.304, 8.9], [2.453, 2.474, 11.303], [5.758, 6.187, 11.924], [2.168, 0.381, 8.916], [7.698, 5.417, 8.895], [6.172, 10.043, 12.728], [1.533, 5.221, 9.998], [0.034, 7.043, 17.417], [6.785, 8.428, 19.843], [4.597, 3.622, 17.938], [1.557, 0.348, 23.179], [1.547, 9.789, 19.484], [1.871, 5.804, 17.528], [3.306, 6.747, 23.611], [3.306, 9.554, 23.552], [6.805, 9.556, 23.559], [6.808, 1.497, 23.61], [3.306, 4.304, 23.557], [4.994, 0.932, 17.828], [6.755, 3.186, 19.767], [3.195, 5.764, 19.78], [8.546, 4.351, 21.603], [1.515, 8.317, 18.044], [8.555, 7.072, 21.796], [8.555, 0.35, 23.182], [5.055, 9.599, 21.598], [5.116, 6.344, 18.265], [10.123, 8.269, 15.817], [5.025, 9.945, 19.474], [-0.144, 8.535, 20.041], [1.556, 5.599, 23.184], [6.665, 3.243, 16.523], [2.277, 7.694, 15.145], [8.545, 9.6, 21.597], [8.843, 8.184, 18.047], [6.804, 4.307, 23.565], [5.055, 4.351, 21.602], [5.057, 0.349, 23.183], [6.827, 0.375, 16.111], [5.09, 4.685, 19.548], [3.317, 8.448, 19.969], [3.306, 1.495, 23.609], [-0.193, 2.935, 22.084], [8.694, 4.032, 16.072], [1.484, 4.671, 19.533], [1.554, 4.346, 21.601], [6.714, 8.332, 16.738], [3.308, 8.184, 22.08], [1.557, 1.82, 21.792], [5.056, 7.072, 21.798], [1.554, 9.595, 21.596], [3.274, 7.202, 18.34], [8.485, 4.435, 19.442], [-0.196, 9.554, 23.549], [-0.193, 6.747, 23.609], [3.326, 0.499, 19.736], [-0.197, 3.209, 19.928], [-0.193, 8.184, 22.079], [6.915, 0.381, 19.422], [6.806, 2.94, 22.086], [8.714, 9.696, 19.508], [6.808, 6.748, 23.612], [3.307, 2.936, 22.083], [-0.232, 5.436, 16.101], [6.996, 1.61, 17.76], [-0.192, 1.495, 23.608], [8.555, 5.601, 23.187], [5.059, 1.822, 21.797], [6.956, 5.7, 19.864], [6.99, 7.052, 18.293], [5.057, 5.6, 23.187], [8.556, 1.824, 21.795], [-0.195, 4.305, 23.554], [0.821, 0.174, 14.722], [3.275, 2.031, 18.283], [3.254, 3.194, 19.983], [1.556, 7.069, 21.794], [8.688, 2.977, 17.92], [6.806, 8.189, 22.083], [5.341, 3.422, 14.258], [1.346, 4.352, 16.192], [3.603, 6.432, 14.448], [4.393, 8.904, 17.772], [5.174, 8.286, 14.515], [3.726, 0.184, 15.136], [5.146, 9.719, 16.06], [8.092, 5.492, 17.528], [-0.172, 0.509, 19.711], [8.863, 0.397, 17.638], [1.634, 0.737, 17.888], [0.957, 8.807, 14.071], [2.19, 4.878, 14.739], [1.532, 3.328, 18.028], [2.496, 1.538, 12.631], [8.023, 3.662, 14.255], [-0.252, 5.701, 19.136], [0.003, 2.934, 16.029], [3.106, 2.741, 16.072], [4.68, 5.518, 15.85], [2.346, 1.384, 14.568], [-0.044, 1.87, 18.202], [4.875, 3.744, 15.989], [8.382, 9.305, 16.157]]}, "run_times": ["melt and quench of 2 cells with the learned potential PET-MAD, 64 runs (168 atoms): 2,771 to 4,837 s each on 4 vCPUs (AMD EPYC, Intel Xeon).", "r²SCAN relaxation, 128 runs (168 atoms): 106 to 725 s each on 16 vCPUs (AMD EPYC, Intel Xeon).", "HSE06 single point, 4 runs (168 atoms): 511 to 561 s each on 16 vCPUs (AMD EPYC)."]}